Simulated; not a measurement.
{"series": "On bare MgO(100), one Mg atom takes one SCH₃ after another", "what_changes": "their number", "about": "These values are gathered from the members' own records, and the series may have further members that aren't given here. A pair of members is compared in the methods that have both. The methods disagree on it if two put it in opposite orders, each by more than any stated margin, and it's otherwise too close to tell if one is within that margin. Signs are counted likewise. A percentage is null where the mean size is within the margin. Agreement between methods doesn't show that they're right.", "quantities": [{"quantity": "the energy to take up the last ligand from its acid, in eV", "methods_and_checks": ["A model of a step in thermal atomic layer etching. Materials and reagents are varied systematically, so this pair needn't be a known or workable etch. Each value is the energy of its equation's right side less the left, so a large positive one is a very unfavourable step. What isn't in square brackets is a gas. Each gas is the one written molecule, though some would condense or form dimers, as those of Al and Ga do strongly. Plane-wave PAW DFT, with no zero-point terms. Learned potentials proposed the structures, r²SCAN+rVV10 converged them, and any other method is a single point on those. RPBE has no dispersion term, so can put a state that dispersion binds, as it does a large adsorbed molecule, far too high. This sort missed our check against whether acetylacetone etches oxide powders continuously, a little or not at all, which tests only an order. Over 9 cases, the energy of an atom's whole removal from one flat face in r²SCAN+rVV10 put 7 of 20 like pairs (35%) in the measured order, where the mark was 75% and chance gives 50%. So these energies alone don't tell which oxides an acid etches. No other acid was tested. Split afterwards, 4 of 6 pairs of one valence were right, but only 3 of the other 14. The likely reason is that these energies lack the entropy of the gas that is used up, and so favour a metal that takes more ligands. With two or more ligands on the atom, one search alone can miss a far lower form. "], "members": [{"member": "1", "note": "[surface] + CH₃SH → [Mg with 1 SCH₃, 1 H].", "r²SCAN+rVV10": -0.54, "HSE06-D3(BJ)": -0.74, "rev-vdW-DF2": -0.36, "RPBE": 0.17, "ωB97M-V": -0.43}, {"member": "2", "note": "[Mg with 1 SCH₃, 1 H] + CH₃SH → [Mg with 2 SCH₃, 2 H]. By a learned potential, the surface with 2 SCH₃ on its Mg atom and 2 H on its O atoms is metastable by about 0.6 eV.", "r²SCAN+rVV10": -0.21, "HSE06-D3(BJ)": -0.41, "rev-vdW-DF2": -0.07, "RPBE": 0.36, "ωB97M-V": -0.19}], "agreement": {"margin": 0.03, "all methods but RPBE": {"on_each_member's_sign": {"agree": 2, "disagree": 0}, "on_each_pair's_order": {"agree": 1, "disagree": 0}}, "all methods": {"on_each_member's_sign": {"agree": 0, "disagree": 2}, "on_each_pair's_order": {"agree": 1, "disagree": 0}}, "HSE06-D3(BJ) against r²SCAN+rVV10": {"on_each_member's_sign": {"agree": 2, "disagree": 0}, "on_each_pair's_order": {"agree": 1, "disagree": 0}, "mean_difference": -0.2, "mean_absolute_difference_as_percent_of_the_mean_size": 53.3, "mean_absolute_difference_in_changes_between_members_as_percent_of_their_mean_size": 0.0}, "rev-vdW-DF2 against r²SCAN+rVV10": {"on_each_member's_sign": {"agree": 2, "disagree": 0}, "on_each_pair's_order": {"agree": 1, "disagree": 0}, "mean_difference": 0.16, "mean_absolute_difference_as_percent_of_the_mean_size": 42.7, "mean_absolute_difference_in_changes_between_members_as_percent_of_their_mean_size": 12.1}, "ωB97M-V against r²SCAN+rVV10": {"on_each_member's_sign": {"agree": 2, "disagree": 0}, "on_each_pair's_order": {"agree": 1, "disagree": 0}, "mean_difference": 0.065, "mean_absolute_difference_as_percent_of_the_mean_size": 17.3, "mean_absolute_difference_in_changes_between_members_as_percent_of_their_mean_size": 27.3}, "RPBE against r²SCAN+rVV10": {"on_each_member's_sign": {"agree": 0, "disagree": 2}, "on_each_pair's_order": {"agree": 1, "disagree": 0}, "mean_difference": 0.64, "mean_absolute_difference_as_percent_of_the_mean_size": 170.7, "mean_absolute_difference_in_changes_between_members_as_percent_of_their_mean_size": 42.4}}}]}